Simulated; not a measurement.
{"formula": "Ca5AuGa4", "space_group": "P4/mmm", "property": "plasma frequency and Fermi velocity", "method": {"name": "r²SCAN", "program": "The DFT code and BoltzTraP2 26.3.1", "known_error": "In our tests on 28 metals, its plasma frequencies missed the measured ones by 13% in the median and were mostly too high, most of all in the magnets Fe and FeSn, at 1.7 and 2.6 times the measured."}, "notes": ["BoltzTraP2 interpolated the bands from 1368 irreducible k-points. The sums over the Fermi surface are at 300 K, without spin–orbit coupling. The plasma frequency is Drude's, unscreened. All electrons are taken to have one mean free path λ, which isn't calculated. Correlations that make electrons heavier are left out."], "values": {"plasma_frequency_eV": 5.68, "rms_fermi_velocity_1e5_m_per_s": 7.98, "resistivity_times_mean_free_path_1e-16_ohm_m2": 12.9, "lowest_plasma_frequency_eV": 4.94, "highest_plasma_frequency_eV": 6.02, "resistivity_times_mean_free_path_along_best_axis_1e-16_ohm_m2": 11.4, "resistivity_times_mean_free_path_along_worst_axis_1e-16_ohm_m2": 17.7}, "structure": {"cell": {"a": 3.643, "c": 18.163}, "sites": [["Ca", "1a", 0, 0, 0], ["Ca", "2g", 0, 0, 0.2003], ["Ca", "2g", 0, 0, 0.4018], ["Au", "1d", 0.5, 0.5, 0.5], ["Ga", "2h", 0.5, 0.5, 0.1024], ["Ga", "2h", 0.5, 0.5, 0.2987]], "relaxed_in": "r²SCAN", "starting_structure": "a calculated one from the Alexandria database"}, "ground_state": {"method": "r²SCAN", "program": "dft", "energy_above_hull_meV_per_atom": 54, "magnetic_order": "none"}, "notes_on_the_results": {"notes": ["The plasma frequency is 6.02 eV in the ab plane and 4.94 along c, with a root mean square of 5.68. On their own k-mesh, these sums have 0.47 states per eV and atom at the Fermi level.", "The resistivity times λ is 11.4 × 10⁻¹⁶ Ω m² in the ab plane and 17.7 along c, with a harmonic mean of 12.9."]}, "run_times": {"this_property": ["r²SCAN single point with band energies (10 atoms, 256 k-points, bands at 45 k-points): 24 s on 4 vCPUs (AMD EPYC).", "r²SCAN single point with band energies, 8 runs (10 atoms, 256 k-points): from 16 s (bands at 108 k-points) to 28 s (bands at 1,368 k-points) on 16 vCPUs (AMD EPYC), summing to 2.5 min.", "BoltzTraP2, band interpolation and Boltzmann transport, 5 runs (10 atoms, 10 bands): from 14 s (240 irreducible k-points) to 27 s (1,368 irreducible k-points) on 4 vCPUs (Intel Xeon), summing to 94 s.", "Together these used 49 vCPU-minutes."]}}